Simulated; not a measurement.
{"formula": "Ca4AgCd3", "space_group": "R-3m", "property": "electric field gradients and quadrupole couplings", "method": {"name": "r²SCAN", "program": "dft", "known_error": "In our tests on 74 crystals, 83 quadrupole couplings of various elements lay typically 10% from the measured ones, and within 25% four times in five, though small ones can be far off."}, "notes": ["The gradients are for atoms at rest. Vzz is the tensor's principal value of largest size. A coupling is the size of eQVzz/h, for the isotope's tabulated quadrupole moment Q (Stone, IAEA, INDC(NDS)-0833, 2021). A site's number counts its element's sites in the structure's order."], "caution": "Some of these results are doubtful; see the notes after them.", "structure": {"cell": {"a": 5.35, "c": 26.227}, "sites": [["Ca", "6c", 0, 0, 0.1229], ["Ca", "6c", 0, 0, 0.3731], ["Ag", "3a", 0, 0, 0], ["Cd", "3b", 0, 0, 0.5], ["Cd", "6c", 0, 0, 0.2475]], "relaxed_in": "r²SCAN", "starting_structure": "a calculated one from the Alexandria database"}, "values": {"sites": {"Ca1": {"Vzz_1e21_V_per_m2": 0.22, "asymmetry": 0.0, "Vzz_axis": "along c (along its bonds to Ag and Cd)", "isotope": "43Ca", "quadrupole_coupling_size_MHz": 0.219, "highest_NQR_line_MHz": 0.047}, "Ca2": {"Vzz_1e21_V_per_m2": -0.33, "asymmetry": 0.0, "Vzz_axis": "along c (towards a neighbouring Cd)", "isotope": "43Ca", "quadrupole_coupling_size_MHz": 0.329, "highest_NQR_line_MHz": 0.07}, "Ag": {"Vzz_1e21_V_per_m2": null}, "Cd1": {"Vzz_1e21_V_per_m2": -0.15, "asymmetry": 0.0}, "Cd2": {"Vzz_1e21_V_per_m2": -0.21, "asymmetry": 0.0}}}, "ground_state": {"method": "r²SCAN", "program": "dft", "energy_above_hull_meV_per_atom": 15, "magnetic_order": "none"}, "notes_on_the_results": {"notes": ["In 10²¹ V/m², Vzz comes out as +0.21 (asymmetry 0.00) at Ag. That isn't given as a value, since it changes much with the k-points.", "At Cd1 and Cd2, a coarser mesh of k-points may change the gradient by up to a quarter, or by 0.04 × 10²¹ V/m² where it is small."]}, "run_times": {"this_property": ["r²SCAN single point with electric field gradients (8 atoms, 2,048 k-points): 19 s on 16 vCPUs (Intel Xeon).", "r²SCAN single point with electric field gradients (8 atoms, 864 k-points): 19 s on 4 vCPUs (Intel Xeon).", "Together these used 6.3 vCPU-minutes."]}}